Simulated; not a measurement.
{"formula": "LuMnO3", "space_group": "P6_3cm", "property": "the elastic constants, and the bulk, shear and Young's moduli", "method": {"name": "small strains, starting from the crystal as relaxed in BLYP", "program": "our DFT code", "run_in": "BLYP", "as_run": ["Our DFT code strained the relaxed crystal, in BLYP."], "in_general": "The cell is strained slightly along each independent direction, its atoms are relaxed, and the elastic constants are read from the stresses, in the ground state's own method and magnetic order. The moduli are Hill's means for a dense polycrystal at 0 K. They say how a perfect crystal gives at first, and nothing of when it yields or breaks. Our DFT code, VASP or ABINIT gives the forces and stresses, and our own scripts fit the constants to them. Outside our DFT code they also relax the atoms, and they correct VASP's stress for its cutoff."}, "notes": ["Our DFT code strained the relaxed crystal, in BLYP."], "structure": {"cell": {"a": 6.117, "c": 11.559}, "sites": [["Lu", "2a", 0, 0, 0], ["Lu", "4b", "1/3", "2/3", 0.0462], ["Mn", "6c", 0.3339, 0, 0.2764], ["O", "2a", 0, 0, 0.3014], ["O", "4b", "1/3", "2/3", 0.2555], ["O", "6c", 0.3055, 0, 0.1122], ["O", "6c", 0.361, 0, 0.4398]], "relaxed_in": "BLYP", "starting_structure": "a measured one from the Crystallography Open Database"}, "values": {"bulk_modulus_in_GPa": 151, "shear_modulus_in_GPa": 74, "Young's_modulus_in_GPa": 191}, "notes_on_the_results": {"notes": ["Elastic constants in GPa (atoms relaxed under strains of about 1%, x along a and y in the plane of a and b, averaged over magnetic domains): C₁₁ = 212, C₁₂ = 97.2, C₁₃ = 115, C₃₃ = 309, C₄₄ = 93.5.", "A polycrystal, by Hill's mean: bulk modulus 151 GPa, shear modulus 74.1 GPa, Young's modulus 191 GPa, Poisson's ratio 0.29."]}, "run_times": {"this_calculation": ["Our DFT code, BLYP relaxation in a fixed cell for the elastic constants, 9 runs (30 atoms, 144 k-points, spin-polarised): from 2.4 min (2 steps) to 5.9 min (5 steps) on 16 vCPUs (AMD EPYC), summing to 38 min."]}}